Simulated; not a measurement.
{"step": "Al(CH3)2Cl* → Al(CH3)Cl* + CH3*", "covered_by": "Me-amd*, 5 in the cell, or 3.0 a nm²", "abbreviations": {"Me-amd": "N,N'-dimethylacetamidinate, C4H9N2"}, "face": "NiAl(110)", "about": "Part of a network of reactions for the thermal atomic layer deposition of NiAl on itself. The slab was cut from the crystal at rev-vdW-DF2's lattice (a = 2.881 Å), and is 6.2 Å thick, with its lowest 50% of atoms held and Al and Ni outermost. In rev-vdW-DF2 it had the lowest surface energy of 8 endings of 5 low-index faces that aren't polar, each in its smallest cell, at chemical potentials midway between those of the film's equilibria with its two neighbouring solids. In rev-vdW-DF2's tests of this slab with Cl, CO and an adatom, a finer k-mesh than the energies' moved an energy of adsorption by up to 0.02 eV (1.2%), a wider cell (where the site was the same) by 0.01 eV (1.1%), and more held layers by 0.04 eV (2.9%), where the percentages are of those energies' mean size.", "method": "Plane-wave PAW DFT in our DFT code. rev-vdW-DF2 made the structures and vibrations, from starts that learned potentials proposed, and r²SCAN+rVV10, optB88-vdW and RPBE are single points on those structures. optB88-vdW is close kin to rev-vdW-DF2, so their agreement shows little. RPBE has no dispersion, so it binds large fragments too weakly, to the slab and to each other. A star marks what is adsorbed. Energies are electronic, with no zero-point energy unless they say so. PET-MAD ran with D3 dispersion. The slab is Al56Ni56, with its lowest 56 atoms held, in a cell of 1.64 nm² by 25 Å, with a dipole correction. Its k-mesh is 2×2 shifted for structures and 3×3 for energies, which are extrapolated from a Gaussian smearing of 0.2 eV. Each energy had a search for lower electronic states. rev-vdW-DF2's also tested for a magnet, and the other methods have spin only where it found one. In a bond or a structure the slab's atoms are marked (s) and the layer's (l), and z is from the slab's highest atom under the layer alone. Atoms count as bonded within 1.22 times the sum of their covalent radii plus 0.1 Å, and hollows of different stacking aren't told apart. Wavenumbers are with the slab held still, so by the reduced mass the stretch of a bond to one of its atoms is too low, by up to about half where that atom is much the lighter. The layer is held still too, so the stretch of a heavy atom's bond to one of its light atoms can be several times too low. The layer's copies are spectators, and whatever the equation names is added to them. Every structure has that same count, which stay whole on the slab but are arranged anew, and its energy is taken against the layer alone, as its own search arranged it, which needn't be the lowest way. What is added can squeeze the spectators into the rest of a small cell, which can cost more than on a wide face at this coverage. Only a metal atom that is added, bare or in a complex, may bond to spectators, and not if one of its ligands is their like. Any other bond to one counts as another species, and so as another step. Whether such a layer would form, or last at a process's temperature, isn't tested here. Each reactant and product is at its lowest found, in a cell of its own with the whole layer. But Al(CH3)2Cl* was sought by landing the free molecule, so a lower form may lie behind a barrier. A path may pass through such a form, and the values still count from the given one.", "the_layer_alone_in_rev-vdW-DF2": {"copies_by_their_bonds": {"N to 1 Al (×2)": 3, "N to 1 Al; N to 1 Ni": 2}}, "search": "The learned potential PET-MAD began 18 scans and 40 guesses with the bonds half made, tried tops in 112 further arrangements of the spectators, and refined the lowest. DFT tried 3 of its lowest paths, and a lower one may exist. Moves between sites, of the spectators too, are taken to be faster than the step.", "known_errors": ["Against 15 barriers of small molecules on Ru, Rh, Ir and NiAl, derived from measurements (three are those of functionals that match molecular beams, one of them RPBE), the mean absolute error was 0.41 eV (46% of the mean size) in rev-vdW-DF2, 0.50 (55%) in r²SCAN+rVV10, 0.35 (39%) in optB88-vdW and 0.16 (18%) in RPBE. On average rev-vdW-DF2 put the 7 from the gas 0.56 eV (77%) too low, the 5 splittings on the surface 0.29 eV (31%) too low and the 3 recombinations 0.28 eV (22%) too high. In rev-vdW-DF2, 29 differences between them of over 0.2 eV (0.87 on average) were 58% off, and 86% had the right sign. So rev-vdW-DF2 missed our pass mark (0.2 eV and 25%, with differences under 50% off and 85% right in sign). RPBE met it. Trends between faces are barely tested. No measured case had a halogen, a precursor or a large ligand, or was on Mo or a silicide.", "In all 26 whole reactions that were checked against tabulated enthalpies (of metal halides, carbonyls and RuO₄), all four methods put the way from the gaseous precursor to the film too far uphill, by a mean 1.6 to 1.9 eV a molecule (47% to 57% of the mean size). Their spread doesn't show this error, and how it's shared among the steps is unknown.", "That check is of clean faces. Among spectators only two values were checked, water's binding among O on Ru and CO's barrier to burning among O on Rh (with 0.44 of a layer, against the measured 0.5), and the mean absolute error was 0.18 eV (20% of the mean size) in rev-vdW-DF2, 0.33 (37%) in r²SCAN+rVV10, 0.18 (21%) in optB88-vdW and 0.27 (30%) in RPBE. These are too few for a pass.", "A lower arrangement may exist. A fragment that is no step's reactant has seldom had such a start.", "Of 161 random states and tops on covered faces, a search twice as long from another seed found one lower by over 0.1 eV for 29 (18%), by 1.12 eV at most, and only a higher one for 25. It found one for 1 of the 2 that had none.", "In 14 random cases with no spin in the narrower cells, VASP's r²SCAN+rVV10 gave the saddles' heights over their two ends within 0.008 eV of this program's on average (1.0% of their mean size), and 0.04 eV at worst."], "outcome": "The top is a saddle that was converged on DFT's forces, with a negative curvature along its mode. DFT relaxations from its two sides gave the structures before and after it. Those could stop at 0.05 eV/Å, so either may be a shelf and no true minimum.", "top_above_the_reactants_eV": {"covered": {"rev-vdW-DF2": 0.77, "r²SCAN+rVV10": 0.42, "optB88-vdW": 0.92, "RPBE": 2.83, "range": "2.41 eV, 195% of their mean size (0.50 eV without RPBE)"}, "clean": {"rev-vdW-DF2": 0.27, "r²SCAN+rVV10": 0.26, "optB88-vdW": 0.29, "RPBE": 0.32}}, "top_above_the_free_molecule_eV": {"covered": {"rev-vdW-DF2": 0.3, "r²SCAN+rVV10": -0.14, "optB88-vdW": 0.29, "RPBE": 3.14, "range": "3.28 eV, 339% of their mean size (0.44 eV without RPBE)", "signs": "differ"}, "clean": {"rev-vdW-DF2": -0.89, "r²SCAN+rVV10": -1.02, "optB88-vdW": -0.92, "RPBE": 0.06}}, "rise_of_the_top_from_the_clean_face_eV": {"rev-vdW-DF2": 1.18, "r²SCAN+rVV10": 0.88, "optB88-vdW": 1.21, "RPBE": 3.08, "range": "2.20 eV, 139% of their mean size (0.33 eV without RPBE)", "signs": "agree"}, "rates": {"about": "By transition-state theory, at kT/h over the highest in free energy of the top and the two sides, with no tunnelling, diffusion or count of equivalent paths. Where two fragments meet, a constant is per site, and is to be multiplied by both coverages. The adsorbate's atoms vibrate harmonically on a rigid slab, with imaginary modes and those under 50 cm⁻¹ raised to that, which understates the entropy of what is loosely bound. They leave out the layer's own vibrations and the entropy of its arrangements. The products apart have no energy here, so no rise to them is counted.", "°C": [200, 300, 400], "forward": {"rev-vdW-DF2_zero_point_change_to_the_top_eV": -0.03, "rev-vdW-DF2_prefactor_over_the_top_at_300_°C_per_s": "2.5e+10", "log10_rate_constant_per_s": {"rev-vdW-DF2": [2.5, 3.9, 4.8], "r²SCAN+rVV10": [6.2, 6.9, 7.4], "optB88-vdW": [0.9, 2.5, 3.7], "RPBE": [-19.4, -14.2, -10.6], "range": [25.6, 21.1, 18.0], "range_without_RPBE": [5.3, 4.4, 3.7]}}, "from_the_gas": {"about": "Of an ideal gas that is trapped at every collision, and then either leaves or takes this step, on 15 sites a nm². It assumes a free way to where the path begins, which may be a ready hole in the layer, so the real chance may be orders of magnitude lower.", "collisions_per_site_and_s_at_10_Pa": [8400.0, 7600.0, 7000.0], "log10_chance_per_collision_if_the_way_in_is_free": {"rev-vdW-DF2": [-10.0, -9.3, -8.8], "r²SCAN+rVV10": [-5.4, -5.5, -5.6], "optB88-vdW": [-10.0, -9.3, -8.8], "RPBE": [-40.3, -34.3, -30.1], "range": [34.9, 28.8, 24.5], "range_without_RPBE": [4.6, 3.8, 3.2]}}}, "in_rev-vdW-DF2": {"apart": {"Al(CH3)2Cl*": "it lies clear of the slab", "CH3*": "C to 1 Al and 2 Ni"}, "along_the_path": {"before": {"eV_against_the_top_on_the_structures_mesh": -0.44, "parting_Al1–C2_Å": 2.01, "bonded": "Al to 1 Al and 1 Ni"}, "top": {"eV_against_the_top_on_the_structures_mesh": 0.0, "parting_Al1–C2_Å": 2.4, "bonded": "Al to 1 Al and 1 Ni; C to 1 Al"}, "after": {"eV_against_the_top_on_the_structures_mesh": -0.32, "parting_Al1–C2_Å": 3.34, "bonded": "Al to 2 Al and 1 Ni; C to 1 Al and 1 Ni; Al to a spectator's N"}}, "at_the_top": {"bonds_to_the_slab_Å": {"Al1–Ni(s)": [2.38], "Al1–Al(s)": [2.73], "C2–Al(s)": [2.19]}, "own_bonds_Å": {"Al1–C2": 2.4, "Al1–C6": 1.99, "Al1–Cl10": 2.25}, "bader_charge_e": -0.3, "bader_charges_e": {"Al1": 2.01, "C2": -0.75, "C6": -0.66, "Cl10": -0.82}, "work_function_eV": {"the_layer_alone": 2.57, "with_it": 2.93}, "wavenumbers_cm-1": "82i 72 100 109 124 163 209 218 231 255 338 357 375 580 584 619 645 700 1135 1226 1327 1374 1387 1402 2653 2820 2910 2981 3008 3033", "to_the_nearest_spectators_Å": ["H9–H(l) 2.25", "H7–H(l) 2.41", "H5–N(l) 2.46"], "structure_Å": "Al1 0.00 0.00 1.81; C2 -1.48 1.88 1.68; H3 -0.65 1.97 2.42; H4 -2.40 1.69 2.26; H5 -1.53 2.96 1.35; C6 1.54 0.41 3.01; H7 1.88 -0.55 3.43; H8 1.25 1.04 3.87; H9 2.38 0.86 2.47; Cl10 -1.43 -0.70 3.41; Al(s) -1.70 0.75 -0.19; Ni(s) 0.62 -0.22 -0.47; H(l) 2.37 2.93 3.34; H(l) 4.15 -0.42 4.24; N(l) -1.79 5.34 1.90"}}, "notes": ["Al(CH3)2Cl* is bound differently on the clean face (Al to 1 Al and 1 Ni; Cl to 1 Al), so the two faces' values are of unlike states.", "Some of the clean face's values are from a cell of another width.", "In RPBE the reactant lies above the free molecule at this structure, so barriers and rates from that state mean little there."], "doubts": ["The barrier to getting through the layer from the gas has no estimate here, and may be what limits this step."], "run_times": ["a search for a fragment's layers with the learned potential PET-MAD (232 atoms): 5,653 s on 16 vCPUs (AMD EPYC).", "anneals by molecular dynamics, and relaxations with a learned potential, and not DFT (187 atoms): 115 s on one shared H100.", "relaxations with a learned potential, and not DFT (187 atoms): 2 s on one shared H100.", "rev-vdW-DF2 relaxation of a slab in our DFT code, 4 runs (187 atoms): 603 to 899 s each on 16 vCPUs (AMD EPYC).", "rev-vdW-DF2 single point on a slab in our DFT code, with a search for lower electronic states, 3 runs (187 to 197 atoms): 85 to 734 s each on 16 vCPUs (AMD EPYC, Intel Xeon).", "a search for a fragment's poses with the learned potential PET-MAD (122 atoms): 1,490 s on 16 vCPUs (Intel Xeon).", "a search for a step's saddles with the learned potential PET-MAD, 2 runs (122 to 197 atoms): 750 to 4,416 s each on 16 vCPUs (AMD EPYC, Intel Xeon).", "a search for a fragment's poses among spectators with the learned potential PET-MAD (197 atoms): 2,444 s on 16 vCPUs (AMD EPYC).", "rev-vdW-DF2 search for a saddle and its ends in our DFT code, with the learned potential PET-MAD choosing the steps (197 atoms): 1,906 s on 16 vCPUs (AMD EPYC).", "r²SCAN+rVV10 single point on a slab in our DFT code, with a search for lower electronic states, 2 runs (187 to 197 atoms): 417 to 421 s each on 16 vCPUs (AMD EPYC, Intel Xeon).", "optB88-vdW single point on a slab in our DFT code, with a search for lower electronic states, 2 runs (187 to 197 atoms): 108 to 149 s each on 16 vCPUs (AMD EPYC, Intel Xeon).", "RPBE single point on a slab in our DFT code, with a search for lower electronic states, 2 runs (187 to 197 atoms): 101 to 107 s each on 16 vCPUs (AMD EPYC).", "rev-vdW-DF2 force constants of an adsorbate by finite differences in our DFT code, 2 runs (197 atoms): 934 to 941 s each on 16 vCPUs (AMD EPYC)."]}